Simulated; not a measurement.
{"formula": "Pd7As2Te", "space_group": "I4/mmm", "property": "electric field gradients and quadrupole couplings", "method": {"name": "r²SCAN", "program": "dft", "known_error": "In our tests on 74 crystals, 83 quadrupole couplings of various elements lay typically 10% from the measured ones, and within 25% four times in five, though small ones can be far off."}, "notes": ["The gradients are for atoms at rest. Vzz is the tensor's principal value of largest size. A coupling is the size of eQVzz/h, for the isotope's tabulated quadrupole moment Q (Stone, IAEA, INDC(NDS)-0833, 2021). A site's number counts its element's sites in the structure's order.", "Spin–orbit coupling is left out, which can move the gradients at and beside Te. In our tests it moved some heavy elements' by next to nothing, and Bi's in Bi₂Se₃ by over half."], "caution": "Some of these results are doubtful; see the notes after them.", "values": {"sites": {"Pd1": {"Vzz_1e21_V_per_m2": null}, "Pd2": {"Vzz_1e21_V_per_m2": null}, "Pd3": {"Vzz_1e21_V_per_m2": null}, "As": {"Vzz_1e21_V_per_m2": 2.18, "asymmetry": 0.0, "Vzz_axis": "along c", "isotope": "75As", "quadrupole_coupling_size_MHz": 16.4, "highest_NQR_line_MHz": 8.21}, "Te": {"Vzz_1e21_V_per_m2": 8.48, "asymmetry": 0.0}}}, "structure": {"cell": {"a": 4.12, "c": 19.812}, "sites": [["Pd", "2a", 0, 0, 0], ["Pd", "4d", 0, 0.5, 0.25], ["Pd", "8g", 0, 0.5, 0.104], ["As", "4e", 0, 0, 0.1731], ["Te", "2b", 0, 0, 0.5]], "relaxed_in": "r²SCAN", "starting_structure": "a calculated one from the Alexandria database"}, "ground_state": {"method": "r²SCAN", "program": "dft", "energy_above_hull_meV_per_atom": 55, "magnetic_order": "none"}, "notes_on_the_results": {"notes": ["In 10²¹ V/m², Vzz comes out as −2.41 (asymmetry 0.00) at Pd1, −0.52 (asymmetry 0.00) at Pd2 and −2.22 (asymmetry 0.11) at Pd3. That isn't given as a value, since it's what is left of large parts that cancel, on which our codes have disagreed.", "By Löwdin's projections, As's p orbital along the axis of Vzz holds 1.17 electrons, and the two across it 1.19 each on average. These counts move charge from anions to cations, so they compare only between sites with like neighbours, and to about 0.03 electron. In our tests an imbalance of under 0.2 electron followed the gradient poorly.", "At Te, a coarser mesh of k-points may change the gradient by up to a quarter, or by 0.04 × 10²¹ V/m² where it is small."]}, "run_times": {"this_property": ["r²SCAN single point with electric field gradients, 2 runs (10 atoms): 10 s (2,352 k-points) and 10 s (1,152 k-points) on 16 vCPUs (AMD EPYC).", "r²SCAN single point (10 atoms, 576 k-points): 29 s on 4 vCPUs (AMD EPYC).", "Together these used 7.3 vCPU-minutes."]}}